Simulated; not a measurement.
{"formula": "Sr2NI", "space_group": "P6_3/mmc", "property": "refractive index and optical absorption", "method": {"name": "r²SCAN+rVV10 by independent particles, moved to HSE06's gap, without excitons, local fields, phonons or spin–orbit coupling", "program": "dft", "known_error": "In our tests on 54 crystals with direct gaps over 1.2 eV, it missed the refractive index measured below the gap by 3% on average, while Abbe numbers were about a quarter too high, and absorption near the edge was often only half the measured."}, "notes": ["If p, d or f levels of I form a band edge, spin–orbit coupling mixes them, which can brighten a weak or forbidden transition, though not one that parity forbids.", "The onsets share the error of HSE06's gap. In our tests on 150 semiconductors to which it gave 1 to 4 eV, HSE06 missed the measured gap by 0.3 eV on average, and was up to about 1 eV too narrow in ionic ones.", "The remaining notes are on the crystal's structure and ground state.", "The gap in r²SCAN+rVV10 is typically 20 to 30% too narrow, by our tests."], "values": {"refractive_index_at_long_wavelengths": 2.21, "electronic_permittivity": 4.89, "refractive_index_at_589_nm": 2.34, "refractive_index_at_589_nm_by_polarisation": {"across c": 2.32, "along c": 2.39}, "birefringence_at_long_wavelengths": 0.058, "birefringence_at_589_nm": 0.071, "abbe_number": 11, "onset_of_direct_absorption_at_1_per_μm_eV": 3.0, "onset_above_band_gap_eV": 0.18, "onset_of_direct_absorption_at_10_per_μm_eV": 3.47, "direct_absorption_at_589_nm_per_μm": 0, "efficiency_of_an_ideal_solar_cell_0.5_μm_thick_by_direct_absorption_percent": 4.3}, "structure": {"cell": {"a": 3.994, "c": 15.401}, "sites": [["Sr", "4f", "1/3", "2/3", 0.5851], ["N", "2a", 0, 0, 0], ["I", "2c", "1/3", "2/3", 0.25]], "relaxed_in": "r²SCAN+rVV10", "starting_structure": "a calculated one from the Open Quantum Materials Database"}, "ground_state": {"method": "r²SCAN+rVV10", "program": "dft", "energy_above_hull_meV_per_atom": 0, "magnetic_order": "none"}, "notes_on_the_results": {"notes": ["Every transition is moved up by 0.66 eV, which makes the least direct gap 2.97 eV, as in HSE06. The band gap in HSE06 is 2.82 eV, and without phonons nothing is absorbed between the two.", "The transition across r²SCAN+rVV10's least direct gap, at M, is weak: its Kane energy 2|p|²/m is 0.14 eV, as a mean over polarisations (0.11 across c and 0.20 along c). That is summed over the 2 transitions within about 0.03 eV of the lowest. The first transition at that point whose mean Kane energy is 1 eV or more lies 2.36 eV higher.", "The polarisations' onsets lie close together: their spread, from where one reaches 1 per μm to where all do, is 0.04 eV.", "Up to 10 eV, the mean ε₂, smoothed by 0.1 eV, has peaks of 7.4 at 4.2 eV, 4.4 at 5.0 eV, 6.1 at 7.2 eV and 6.6 at 8.6 eV.", "Sunlight (AM1.5G) offers 2.9 mA/cm² above the band gap of 2.82 eV, of which a film 500 nm thick on a mirror, with no reflection at its front, absorbs 1.9 by direct transitions. With only the radiative loss of a perfect absorber with that gap, a film's efficiency would be 4.3%."]}, "run_times": {"this_property": ["HSE06 single point (8 atoms, 72 k-points): 10 s on 16 vCPUs (AMD EPYC).", "r²SCAN+rVV10 single point with independent-particle optics (8 atoms, 98 k-points, 101 bands, k·p interpolation between the k-points): 58 s on 4 vCPUs (Intel Xeon).", "r²SCAN+rVV10 single point with independent-particle optics (8 atoms, 98 k-points, 1 k-point for the optics, 35 empty bands): 24 s on 4 vCPUs (Intel Xeon).", "Together these used 8.1 vCPU-minutes."]}}